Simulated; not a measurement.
{"formula": "Zr3N2", "space_group": "R-3c", "property": "band gap", "method": {"name": "HSE06, without phonons or spin–orbit coupling", "program": "dft", "known_error": "In our tests HSE06 closed several narrow gaps, of up to 0.3 eV, and an optical one of 0.75 eV. A zero can also be false where the real crystal has a lower symmetry."}, "notes": ["The calculation keeps the crystal's symmetry, so it could miss a gap that needs orbitals or charges to order, or atoms to pair."], "structure": {"cell": {"a": 5.646, "c": 15.712}, "sites": [["Zr", "18e", 0.3252, 0, 0.25], ["N", "12c", 0, 0, 0.1615]], "relaxed_in": "r²SCAN", "starting_structure": "a calculated one from the Materials Project"}, "values": {"band_gap_eV": 0.0}, "ground_state": {"method": "r²SCAN", "program": "dft", "energy_above_hull_meV_per_atom": 31, "band_gap_eV": 0.0, "magnetic_order": "none"}, "notes_on_the_results": {"notes": ["The remaining notes are on the crystal's structure and ground state.", "Another structure of this formula, one built by analogy with a form of Hf₃N₂, in space group R-3m, lies 16 meV per atom below the crystal."]}, "run_times": {"this_property": ["HSE06 single point with band energies (10 atoms, 100 k-points, bands at 8 k-points): 75 s on 16 vCPUs (AMD EPYC 9R45)."]}}